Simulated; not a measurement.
{"formula": "Ba2LaBiO6", "space_group": "C2/m", "property": "Bader charges", "method": {"name": "r²SCAN, with Bader's analysis of the density", "program": "our DFT code", "known_error": "In our tests on over 100 crystals, our DFT code's and VASP's mean charges of an element differed by 0.01 e in the median, and by about 0.3 e at most, in perchlorates, where our DFT code's match a calculation with all the electrons."}, "notes": ["A Bader charge is not an oxidation state: in a salt it's usually smaller, and in an alloy it also counts how the atoms share the space.", "Our own script averages the atoms' charges, and gives any maximum of the density on a bond between two like atoms of a non-metal or metalloid to those atoms.", "The values leave out spin–orbit coupling.", "The remaining notes are on the crystal's structure and ground state.", "The gap in r²SCAN is typically 20 to 30% too narrow, by our tests."], "values": {"mean_charges_e": {"Ba": 1.59, "La": 2.11, "Bi": 2.57, "O": -1.31}, "mean_basin_volumes_Å3": {"Ba": 24.4, "La": 17.7, "Bi": 12.4, "O": 15.2}}, "structure": {"cell": {"a": 10.717, "b": 6.204, "c": 6.27, "beta": 125.12}, "sites": [["Ba", "4i", 0.2475, 0, 0.7392], ["La", "2a", 0, 0, 0], ["Bi", "2d", 0, 0.5, 0.5], ["O", "4i", 0.2659, 0, 0.189], ["O", "8j", 0.0427, 0.2614, 0.3097]], "relaxed_in": "r²SCAN", "starting_structure": "a calculated one from the Materials Project"}, "ground_state": {"method": "r²SCAN", "program": "our DFT code", "energy_above_hull_meV_per_atom": 0, "magnetic_order": "none"}, "run_times": {"this_property": ["Our DFT code, r²SCAN single point with Bader charges (10 atoms, 6×6×6 k-mesh): 14 s on 4 vCPUs (AMD EPYC)."]}}